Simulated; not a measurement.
{"formula": "Ca2Mg3", "space_group": "P4/mmm", "property": "plasma frequency and Fermi velocity", "method": {"name": "r²SCAN", "program": "The DFT code and BoltzTraP2 26.3.1", "known_error": "In our tests on 28 metals, its plasma frequencies missed the measured ones by 13% in the median and were mostly too high, most of all in the magnets Fe and FeSn, at 1.7 and 2.6 times the measured."}, "notes": ["BoltzTraP2 interpolated the bands from 507 irreducible k-points. The sums over the Fermi surface are at 300 K, without spin–orbit coupling. The plasma frequency is Drude's, unscreened. All electrons are taken to have one mean free path λ, which isn't calculated. Correlations that make electrons heavier are left out."], "values": {"plasma_frequency_eV": 4.9, "rms_fermi_velocity_1e5_m_per_s": 6.21, "resistivity_times_mean_free_path_1e-16_ohm_m2": 14.4, "lowest_plasma_frequency_eV": 4.89, "highest_plasma_frequency_eV": 4.9, "resistivity_times_mean_free_path_along_best_axis_1e-16_ohm_m2": 14.1, "resistivity_times_mean_free_path_along_worst_axis_1e-16_ohm_m2": 15.0}, "structure": {"cell": {"a": 3.846, "c": 19.932}, "sites": [["Ca", "2g", 0, 0, 0.1886], ["Ca", "2g", 0, 0, 0.3955], ["Mg", "1a", 0, 0, 0], ["Mg", "1d", 0.5, 0.5, 0.5], ["Mg", "2h", 0.5, 0.5, 0.0819], ["Mg", "2h", 0.5, 0.5, 0.2918]], "relaxed_in": "r²SCAN", "starting_structure": "a calculated one from the Alexandria database"}, "ground_state": {"method": "r²SCAN", "program": "dft", "energy_above_hull_meV_per_atom": 65, "magnetic_order": "none"}, "notes_on_the_results": {"notes": ["The plasma frequency is 4.90 eV in the ab plane and 4.89 along c, with a root mean square of 4.90. On their own k-mesh, these sums have 0.70 states per eV and atom at the Fermi level.", "The resistivity times λ is 14.1 × 10⁻¹⁶ Ω m² in the ab plane and 15.0 along c, with a harmonic mean of 14.4."]}, "run_times": {"this_property": ["r²SCAN single point with band energies (10 atoms, 144 k-points, bands at 44 k-points): 21 s on 4 vCPUs (AMD EPYC).", "r²SCAN single point with band energies, 6 runs (10 atoms, 144 k-points): from 11 s (bands at 200 k-points) to 18 s (bands at 320 k-points) on 16 vCPUs (AMD EPYC), summing to 90 s.", "BoltzTraP2, band interpolation and Boltzmann transport, 4 runs (10 atoms, 10 bands): from 8 s (44 irreducible k-points) to 12 s (507 irreducible k-points) on 4 vCPUs (AMD EPYC), summing to 41 s.", "Together these used 28 vCPU-minutes."]}}